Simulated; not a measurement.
{"step": "N• + H₂ → N–H + H", "site": "a dangling bond on N, backed by three Ga", "place": "1.0 Å into the GaN from interface 2, the N face, (000-1), of GaN under Al₂O₃", "stack": "Al₂O₃ on GaN(0001)", "series": ["the step X• + H₂ → X–H + H (X is the site's own atom), at the dangling bonds in a stack of Al₂O₃ on GaN(0001)", "X• + H₂ → X–H + H (X is the site's own atom), at the dangling bond that H166 leaves in a stack of Al₂O₃ on Al₀.₂₅Ga₀.₇₅N(0001), and in stacks of the same bonding, by the channel's share of Al"], "model": "The clean cell has 285 atoms and is 11.5 × 11.5 Å in the plane. It repeats 13 Å of GaN and 11 Å of amorphous Al₂O₃, with no vacuum. The cell is a periodic stack of 13 Å of GaN(0001), at its own r²SCAN lattice in the plane, and 11 Å of amorphous Al₂O₃, of about 3.2 g/cm³. The channel's two faces have 14 Ga–O, 12 N–Al, 3 N–H and 1 Ga–H bonds. The film has just enough oxygen to close every shell. The learned potentials NEP89 and PET-MAD melted the film and cooled it over about 110 ps, with restraints that kept the faces' chosen bonds, the layers and a small dipole, and hindered its crystallising. It was chosen from several such quenches for a clean gap and a weak field in the channel, in r²SCAN. r²SCAN made and undid 24 defects in it, to let it settle, and relaxed its atoms and its period. A real interface has many local structures, and this is only one model. The disorder of so small a cell leaves a built-in field of about 0.9 V/nm in the film, in HSE06, which shifts its levels with depth. The Al₂O₃ has partly ordered, following the crystal, with its O in five planes, so it is no true glass, though its band edges are taken as the glass's.", "method": "Plane-wave PAW DFT in our DFT code, with waves that fade out about a cutoff of 510 eV and end at 561, the one k-point (¼, ¼, ¼) and 0.01 eV of Gaussian smearing. A model of springs sketched routes for this step, with its possible partners and the sides from which they meet. A learned potential followed those, and proposed 2 routes. The meta-GGA r²SCAN took a single point at each one's top, and relaxed the ends of each, with all atoms free in a fixed lattice. It ran a climbing-image nudged elastic band of five inner images on 2 of them, and the one with about the lowest top is given, with a preference for the named bonds and for low ends. The screened hybrid HSE06 then relaxed that route's ends and band again. The values in the double range-separated hybrid HISS and the long-range corrected hybrid LC-ωPBE are single points on HSE06's structures. The values in r²SCAN+rVV10 and the GGA RPBE are single points on r²SCAN's structures. The periodic images of each stage's fitted dipole are removed by this study's own model of layered dielectrics. Every functional's start, top and end were solved with a search for lower electronic states. This is one step at one site of one model, and another mechanism can be lower. The energies have no vibrations, tunnelling or temperature.", "known_errors": "Against 10 measured activation energies of H₂'s reaction with dangling bonds and of the H's loss, with zero-point terms, HSE06 was 0.35 eV off on average (16% of their size). That missed our marks, but beat predicting no change between like cases. The others' mean misses were: HISS 0.36 eV (17%), r²SCAN 0.39 eV (18%). At the Si and Ge of a channel, its barriers counted from H₂ in the gas were on average 0.33 eV too low (21%), and its energies to free an H atom 0.48 eV too high (18%). Some of the measured barriers count from H₂ dissolved in the oxide, which could move that first error by 0.1 eV (6%) either way. Those are all in Si, SiGe, SiC or SiO₂, and no other material's, passivant's or step's energy was checked. In 162 cases drawn at random, a wider search from another seed found a top over 0.1 eV lower in r²SCAN for 11, by up to 1.05 eV (65% of its barrier). In 124 cases, VASP's r²SCAN barrier on the same structures differed by 0.01 eV on average (0.9%). A site alone was relaxed once from the clean stack's structure, with no search for lower forms. ", "notes": ["In HSE06 and r²SCAN the start lies under 0.03 eV below the top, and so is hardly a minimum.", "In r²SCAN the top is that of the reactants' approach, and H286–H287 breaks between later images, so no rates are given.", "In RPBE the top's final energy lies 0.01 eV under an end's, which stands for it."], "conventions": "The reaction energy is the end's less the start's. Each is this route's own local minimum, with the reactants or the products side by side, and their lowest form can lie well under it. Atoms keep their numbers in the clean stack, but for added ones and the site's own H, which follow those, and z runs across the layers. Each near atom is given in one periodic image, so a bond may cross the cell's edge. An IAO charge is an atom's charge in our DFT code's intrinsic atomic orbitals.", "bonds_in_HSE06": {"broken": ["H286–H287"], "formed": ["N1–H286"]}, "barrier_eV": {"HSE06": 0.0, "HISS": 0.02, "LC-ωPBE": 0.03, "r²SCAN": 0.0, "r²SCAN+rVV10": 0.0, "RPBE": 0.0}, "reverse_barrier_eV": {"HSE06": 0.55, "HISS": 0.52, "LC-ωPBE": 0.65, "r²SCAN": 0.48, "r²SCAN+rVV10": 0.5, "RPBE": 0.48}, "reaction_energy_eV": {"HSE06": -0.55, "HISS": -0.49, "LC-ωPBE": -0.63, "r²SCAN": -0.48, "r²SCAN+rVV10": -0.5, "RPBE": -0.48}, "eV over the neutral dangling bond alone and H₂ in the gas": {"start": {"HSE06": 0.55, "HISS": 0.5, "LC-ωPBE": 0.54, "r²SCAN": 0.47, "r²SCAN+rVV10": 0.35, "RPBE": 0.9}, "top": {"HSE06": 0.56, "HISS": 0.52, "LC-ωPBE": 0.57, "r²SCAN": 0.48, "r²SCAN+rVV10": 0.35, "RPBE": 0.9}, "end": {"HSE06": 0.01, "HISS": 0.01, "LC-ωPBE": -0.08, "r²SCAN": -0.01, "r²SCAN+rVV10": -0.15, "RPBE": 0.43}}, "eV over the neutral passivated site alone and a free H atom": {"start": {"HSE06": 0.83, "HISS": 0.79, "LC-ωPBE": 0.91, "r²SCAN": 0.56, "r²SCAN+rVV10": 0.48, "RPBE": 0.9}, "top": {"HSE06": 0.83, "HISS": 0.82, "LC-ωPBE": 0.93, "r²SCAN": 0.56, "r²SCAN+rVV10": 0.49, "RPBE": 0.9}, "end": {"HSE06": 0.28, "HISS": 0.3, "LC-ωPBE": 0.28, "r²SCAN": 0.08, "r²SCAN+rVV10": -0.01, "RPBE": 0.42}}, "reaction_energy_between_the_separated_parts_eV": {"HSE06": -0.28, "HISS": -0.3, "LC-ωPBE": -0.36, "r²SCAN": -0.08, "r²SCAN+rVV10": -0.14, "RPBE": 0.01}, "agreement_of_the_functionals": {"spread_of_the_barrier": "0.03 eV, where HSE06's barrier is 0.00 eV", "all_give_the_reaction_energy_one_sign": true}, "paths": {"HSE06": {"distance_along_it_angstrom": [0.0, 0.41, 0.82, 1.2, 1.63, 2.04, 2.44], "uncorrected_energy_eV": [0.0, 0.0, -0.01, -0.43, -0.52, -0.54, -0.55], "lengths_angstrom": {"N1–H286": [2.18, 1.84, 1.47, 1.05, 1.02, 1.02, 1.02], "H286–H287": [0.75, 0.76, 0.81, 1.29, 1.66, 1.89, 2.3]}}, "r²SCAN": {"distance_along_it_angstrom": [0.0, 0.28, 0.52, 0.96, 1.31, 1.62, 1.99], "uncorrected_energy_eV": [0.0, 0.0, 0.0, -0.21, -0.44, -0.47, -0.48], "lengths_angstrom": {"N1–H286": [2.16, 1.91, 1.71, 1.17, 1.03, 1.03, 1.02], "H286–H287": [0.75, 0.75, 0.77, 1.02, 1.48, 1.68, 1.94]}}}, "hydrogen's_vibrations_in_r²SCAN": {"moving_atoms_with_all_others_held": ["H286", "H287"], "harmonic_modes_per_cm": {"start": [213, 399, 523, 536, 614, 4248], "top": ["193i", 413, 457, 566, 624, 4100], "end": [244, 381, 553, 920, 954, 3271], "H₂ in the gas": [4437]}, "zero_point_energy_to_add_eV": {"barrier": {"H": -0.023, "D": -0.016}, "top_over_H₂_in_the_gas": {"H": 0.11, "D": 0.08}, "reverse_barrier": {"H": -0.01, "D": -0.007}, "reaction_energy": {"H": -0.013, "D": -0.009}}}, "rates": {"about": "Estimates as (kT/h) exp(−barrier/kT), with any zero-point term above, and with no entropy or tunnelling. They are for atoms that already lie as at that end, so the supply of a reactant isn't in them. A barrier under 0.15 eV has none, nor has a path with no top between its ends, or an end that is held or that lies over a dip. The isotope ratio is from the harmonic partition functions of the modes above. An error of 0.1 eV is a factor of 18 at 125 °C, and of 6 at 400 °C.", "reverse at 125 °C": {"log10_per_second": {"HSE06": 6.1, "HISS": 6.5, "LC-ωPBE": 4.8}, "spread_in_decades": 1.7, "rate_over_that_with_D_for_every_moving_H": 1.2}, "reverse at 400 °C": {"log10_per_second": {"HSE06": 9.1, "HISS": 9.3, "LC-ωPBE": 8.4}, "spread_in_decades": 0.9, "rate_over_that_with_D_for_every_moving_H": 1.2}}, "electrons_in_HSE06": {"gap of GaN, eV": 3.21, "start": {"iao_charges": {"H286": 0.01, "H287": 0.03, "N1": -0.59}, "hirshfeld_spins": {"N1": 0.74}, "localised orbitals over the valence edge of GaN": [{"eV": 2.24, "spin": "down", "filling": 0.0, "largest_shares": {"N1": 0.64}}]}, "top": {"iao_charges": {"H286": 0.02, "H287": 0.04, "N1": -0.61}, "hirshfeld_spins": {"N1": 0.7}, "localised orbitals over the valence edge of GaN": [{"eV": 2.2, "spin": "down", "filling": 0.0, "largest_shares": {"N1": 0.59}}]}, "end": {"iao_charges": {"H286": 0.3, "H287": 0.04, "N1": -0.82}, "hirshfeld_spins": {"H287": 0.51, "O254": 0.14}, "localised orbitals over the valence edge of GaN": [{"eV": 3.07, "spin": "down", "filling": 0.0, "largest_shares": {"H287": 0.54, "O254": 0.11}}]}}, "ends_in_HSE06": {"start": [{"atom": "H286", "bonds_angstrom": {"H287": 0.747}}, {"atom": "H287", "bonds_angstrom": {"H286": 0.747}}, {"atom": "N1", "bonds_angstrom": {"Ga17": 1.934, "Ga16": 1.936, "Ga28": 1.944}, "bond_angles_degrees": [115.5, 117.9, 118.6]}], "end": [{"atom": "H286", "bonds_angstrom": {"N1": 1.019}}, {"atom": "H287", "bonds_angstrom": {}}, {"atom": "N1", "bonds_angstrom": {"H286": 1.019, "Ga17": 1.959, "Ga16": 1.962, "Ga28": 1.969}, "bond_angles_degrees": [106.5, 106.6, 106.7, 110.8, 112.6, 113.2]}]}, "near_atoms_in_HSE06_angstrom": {"start": {"H287": [0.05, -0.06, 0.06], "H286": [-0.29, 0.58, 0.25], "O254": [1.27, -1.46, -0.63], "N1": [-0.38, 0.24, 2.4], "O210": [-2.59, -0.45, -0.33], "O190": [0.16, 2.65, -0.44], "O277": [-1.29, 1.15, -2.25], "Al188": [2.8, -0.64, -0.06], "O193": [-0.56, -1.51, -2.41], "Al244": [-1.99, -0.55, -2.04], "Al248": [1.18, -1.14, -2.55], "Al220": [0.55, -3.0, 0.04], "Ga17": [1.47, 0.74, 2.66], "Al223": [1.85, 2.57, 0.13], "O243": [3.01, 1.2, -0.18], "Ga16": [-0.79, -1.62, 2.76], "Al192": [-0.07, 2.43, -2.35], "Ga28": [-1.74, 1.57, 2.75], "Al226": [-1.26, 3.46, 0.21], "O221": [3.03, -0.49, -2.13], "O263": [1.16, 0.31, -3.61], "O172": [1.77, 2.59, -2.36], "Al173": [2.91, 1.23, -2.76], "N32": [1.41, 0.75, 4.64], "N31": [-0.8, -1.57, 4.71], "N43": [-1.7, 1.53, 4.7], "Ga46": [-0.36, 0.24, 5.31]}, "top, those over 0.1 Å from the start": {"H286": [-0.33, 0.38, 0.56]}, "end, those over 0.1 Å from the start": {"H287": [0.63, 0.44, -0.9], "H286": [-0.4, 0.21, 1.14], "N1": [-0.37, 0.23, 2.16]}}, "other_routes_in_r²SCAN": ["Its top lies 0.01 eV over the given one's."], "run_times": ["r²SCAN relaxation in our DFT code (285 atoms): 92 s on 16 vCPUs (AMD EPYC).", "r²SCAN single point with a search for lower states in our DFT code, 5 runs (284 to 286 atoms): 141 to 666 s each on 16 vCPUs (AMD EPYC, Intel Xeon).", "sketches of the reaction's routes from a model of springs: 5 s on 2 vCPUs (AMD EPYC).", "searches for saddles and their ends with a learned potential, and not DFT (286 atoms): 23 s on one shared H100.", "r²SCAN single point in our DFT code, 2 runs (286 atoms): 129 to 348 s each on 16 vCPUs (Intel Xeon).", "r²SCAN relaxation of a reaction's end in our DFT code, 5 runs (284 to 286 atoms): 170 to 606 s each on 16 vCPUs (AMD EPYC, Intel Xeon).", "r²SCAN elastic band in our DFT code, 2 runs (286 atoms): 1,016 to 1,618 s each on 32 vCPUs (AMD EPYC, Intel Xeon).", "r²SCAN relaxation of a reaction's end in our DFT code, 3 runs (286 atoms): 23 to 41 s each on one H100.", "HSE06 relaxation in our DFT code (285 atoms): 342 s on 16 vCPUs (AMD EPYC).", "HSE06 single point with a search for lower states in our DFT code (285 atoms): 611 s on 32 vCPUs (AMD EPYC).", "HSE06 relaxation of a reaction's end in our DFT code, 3 runs (284 to 286 atoms): 22 to 30 s each on one H200.", "HSE06 elastic band in our DFT code (286 atoms): 218 s on one H200.", "HSE06 single point with a search for lower states in our DFT code, 4 runs (284 to 286 atoms): 41 to 44 s each on one H200.", "HISS single point with a search for lower states in our DFT code, 4 runs (284 to 286 atoms): 52 to 71 s each on one H200.", "HISS single point with a search for lower states in our DFT code (285 atoms): 607 s on 32 vCPUs (AMD EPYC).", "RPBE single point with a search for lower states in our DFT code, 5 runs (284 to 286 atoms): 178 to 557 s each on 16 vCPUs (AMD EPYC, Intel Xeon).", "r²SCAN+rVV10 single point with a search for lower states in our DFT code, 5 runs (284 to 286 atoms): 280 to 577 s each on 16 vCPUs (Intel Xeon).", "LC-ωPBE single point with a search for lower states in our DFT code, 5 runs (284 to 286 atoms): 69 to 84 s each on one H200.", "r²SCAN displacements of hydrogen in our DFT code, 3 runs (286 atoms): 623 to 1,148 s each on 16 vCPUs (AMD EPYC, Intel Xeon)."]}